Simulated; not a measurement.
{"formula": "Sb4(P2Se6)3", "space_group": "P2_1/c", "property": "relaxed structure and formation energy", "method": {"name": "r²SCAN+rVV10", "program": "dft", "known_error": "On layered crystals in our tests, it missed measured formation enthalpies by 0.08 eV per atom and volumes by 1.9% on average. Its competing phases and elements may have used any of our builds. Put on one zero, their energies agreed within 0.13 meV per atom in nine of ten, but about one magnetic run in fifty ended in another state."}, "notes": ["A learned potential took the relaxation's first steps, and DFT finished it. No distortion of lower symmetry was looked for, except any that an order of spins or orbitals brings, so the crystal may be unstable against one.", "The values with spin–orbit coupling rest on a further run, with no atom moved. All the others leave it out.", "The hull is built from a list of measured and predicted phases of these elements, in the same method. Most of those were relaxed by a learned potential and then loosely by DFT, which in a few left the potential's cell as it was.", "A label such as Sb1 counts that element's sites, in the structure's order.", "Our list of phases has no other structure of this formula, so none was compared.", "The gap in r²SCAN+rVV10 is typically 20 to 30% too narrow, by our tests."], "values": {"formation_energy_eV_per_atom": -0.18, "energy_above_hull_meV_per_atom": 0, "cohesive_energy_eV_per_atom": 3.08, "band_gap_eV": 1.65, "gap_is_direct": false, "least_direct_gap_eV": 1.67, "density_g_per_cm3": 4.64, "volume_Å3_per_atom": 26.79, "magnetic_order": "none", "formation_energy_with_spin_orbit_eV_per_atom": -0.176, "band_gap_with_spin_orbit_eV": 1.61, "least_direct_gap_with_spin_orbit_eV": 1.62, "dimensions_of_bonding": 2, "is_polar": false, "nearest_neighbours_Å": {"P–Se": 2.15, "Sb–Se": 2.65}, "neighbours": {"Sb1": "6 Se at 2.71 to 3.39 Å [1 more Se at 3.62 Å]", "Sb2": "8 Se (3 at 2.65 to 2.74 and 5 at 3.33 to 3.52 Å) [SbSe₃ trigonal pyramid]", "P1, P2 and P3": "3 Se at 2.15 to 2.23 Å and 1 P at 2.24 to 2.25 Å", "Se1, Se2, Se5, Se8 and Se9": "1 P at 2.18 to 2.23 Å and 1 Sb at 2.65 to 2.84 Å (P–Se–Sb 89 to 100°)", "Se3 and Se4": "1 P at 2.17 to 2.23 Å and 2 Sb (1 at 2.71 to 3.02 and 1 at 3.38 to 3.39 Å)", "Se6 and Se7": "1 P at 2.15 to 2.17 Å and 2 Sb at 3.10 to 3.43 Å"}, "shortest_distances_of_other_pairs_Å": {"Sb–P": 3.31}, "lowest_mixture_of_other_formulas": [{"formula": "P2Se3", "space_group": "P2_1/c", "share_of_atoms": 0.491, "formation_energy_eV_per_atom": -0.069, "structure_is_by_analogy": true}, {"formula": "SbSe2", "space_group": "C2/m", "share_of_atoms": 0.429, "formation_energy_eV_per_atom": -0.242, "structure_is_by_analogy": true}, {"formula": "P2Se7", "space_group": "P-1", "share_of_atoms": 0.08, "formation_energy_eV_per_atom": -0.041, "structure_is_by_analogy": true}], "energy_above_that_mixture_meV_per_atom": -39}, "structure": {"cell": {"a": 9.553, "b": 7.49, "c": 22.884, "beta": 113.64}, "sites": [["Sb", "4e", 0.0531, 0.0906, 0.343], ["Sb", "4e", 0.3896, 0.2129, 0.6422], ["P", "4e", 0.0752, 0.0704, 0.1439], ["P", "4e", 0.2472, 0.6491, 0.6856], ["P", "4e", 0.4229, 0.5477, 0.9513], ["Se", "4e", 0.1255, 0.1526, 0.0608], ["Se", "4e", 0.1483, 0.0537, 0.8811], ["Se", "4e", 0.1491, 0.2258, 0.7176], ["Se", "4e", 0.1578, 0.6498, 0.1077], ["Se", "4e", 0.1985, 0.5766, 0.9575], ["Se", "4e", 0.2242, 0.7487, 0.2698], ["Se", "4e", 0.4327, 0.1423, 0.3829], ["Se", "4e", 0.4739, 0.5356, 0.7025], ["Se", "4e", 0.4823, 0.1834, 0.053]], "relaxed_in": "r²SCAN+rVV10", "before_relaxation": {"source": "a calculated one from the Materials Project", "space_group": "P2_1/c", "cell": {"a": 9.595, "b": 7.604, "c": 23.43, "beta": 113.67}, "sites": [["Sb", "4e", 0.054, 0.0921, 0.3452], ["Sb", "4e", 0.3908, 0.2214, 0.6423], ["P", "4e", 0.0774, 0.0665, 0.1448], ["P", "4e", 0.2474, 0.6513, 0.6847], ["P", "4e", 0.4238, 0.5462, 0.9517], ["Se", "4e", 0.1264, 0.1482, 0.0636], ["Se", "4e", 0.1452, 0.0581, 0.8799], ["Se", "4e", 0.1464, 0.2312, 0.7156], ["Se", "4e", 0.1595, 0.6496, 0.1089], ["Se", "4e", 0.1991, 0.5757, 0.9565], ["Se", "4e", 0.2255, 0.7491, 0.267], ["Se", "4e", 0.4309, 0.1392, 0.3844], ["Se", "4e", 0.4728, 0.5384, 0.7009], ["Se", "4e", 0.4812, 0.1887, 0.053]]}}, "notes_on_the_results": {"notes": ["Through its 6 Se, Sb1 shares edges with 1 Sb and 2 P, and corners with 2 Sb (Sb–Se–Sb 115 to 152°) and 2 P. Through its 8 Se, Sb2 shares edges with 1 Sb and 3 P, and corners with 4 Sb and 2 P. Through its 3 Se, P1 shares an edge with 1 Sb, and corners with 2 Sb. Through its 3 Se, P2 shares edges with 2 Sb, and corners with 2 Sb. Through its 3 Se, P3 shares edges with 2 Sb.", "The strongest bonds, judged by their lengths, form layers, and the shortest contact between those is Se–Se at 3.43 Å.", "The formation energy is relative to rhombohedral Sb, black P (measured enthalpies usually start from red P or else from white P, which lies higher) and trigonal Se.", "The relaxed crystal is itself among the listed phases, one from the Materials Project, and the Materials Project or the COD lists a sample in its space group.", "No moments survive from a start with parallel spins.", "The band gap is indirect, from the zone-boundary point k = (0.5, 0, 0) to a point near k = (0.04, 0, −0.28). The least direct gap lies at Γ. Here k is in the reciprocal axes of the conventional cell."]}, "run_times": {"relaxation_and_ground_state": ["The learned potential PET-MAD, first guess at the structure, which DFT may not use (56 atoms): 16 s on 4 vCPUs (AMD EPYC).", "r²SCAN+rVV10 single point, 2 runs (56 atoms): 19 s (6 k-points) and 36 s (9 k-points, spin-polarised) on 16 vCPUs (AMD EPYC).", "r²SCAN+rVV10 relaxation, 2 runs (56 atoms): 55 s (32 k-points, 2 steps) and 74 s (9 k-points, 10 steps) on 16 vCPUs (AMD EPYC).", "r²SCAN+rVV10 single point with band energies, 3 runs (56 atoms, 9 k-points): from 53 s (bands at 32 k-points) to 1.7 min (bands at 39 k-points) on 16 vCPUs (AMD EPYC), summing to 3.5 min.", "r²SCAN+rVV10+SOC single point with band energies (56 atoms, 6 k-points, bands at 12 k-points): 2.9 min on 16 vCPUs (AMD EPYC).", "Together these used 2.5 vCPU-hours."]}}